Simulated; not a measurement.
{"formula": "Ba2InAlTe5", "space_group": "Cmc2_1", "property": "effective masses", "method": {"name": "r²SCAN+rVV10 without spin–orbit coupling or phonons, as the bare bands' conductivity masses, averaged over each edge's carriers at 300 K", "program": "The DFT code and BoltzTraP2 26.3.1", "known_error": "In our tests against HSE06 with spin–orbit coupling, r²SCAN's mean masses were 8% off for the electrons of 12 semiconductors and 13% off for the holes of nine, which were mostly too light."}, "notes": ["A carrier's mass is the harmonic mean over directions.", "The distance to the next band is the least at one k-point, among the states within 0.1 eV of the edge.", "Spin–orbit coupling on its heavy atoms can change the masses markedly.", "Coordinates of k are in the reciprocal axes of the conventional cell.", "The remaining notes are on the crystal's structure and ground state.", "Without spin–orbit coupling, a narrow gap in r²SCAN+rVV10 of a compound of Sb, Te, Hg or Tl can be too wide as well as too narrow.", "With spin–orbit coupling a gap in r²SCAN+rVV10 is usually too narrow, so it needn't be nearer the real one than the gap without."], "caution": "Some of these results are doubtful; see the notes after them.", "values": {"electron_mass_mₑ": 0.81, "electron_masses_by_direction_mₑ": {"along c": 0.57, "along a": 0.64, "along b": 2.6}, "electron_density_of_states_mass_mₑ": 2.1, "effective_density_of_conduction_states_at_300_K_per_cm3": 7.8e+19, "conduction_bottom_at": "Γ", "distance_to_the_next_conduction_band_eV": 0.06, "hole_mass_mₑ": 1.2, "hole_masses_by_direction_mₑ": {"along c": 0.93, "along a": 0.96, "along b": 2.1}, "hole_density_of_states_mass_mₑ": 1.9, "effective_density_of_valence_states_at_300_K_per_cm3": 6.4e+19, "valence_top_at": "Γ", "distance_to_the_next_valence_band_eV": 0.0}, "structure": {"cell": {"a": 4.383, "b": 21.186, "c": 13.645}, "sites": [["Ba", "4a", 0, 0.1143, 0], ["Ba", "4a", 0, 0.1195, 0.3861], ["In", "4a", 0, 0.2279, 0.6598], ["Al", "4a", 0, 0.4344, 0.2364], ["Te", "4a", 0, 0.043, 0.6301], ["Te", "4a", 0, 0.2813, 0.0152], ["Te", "4a", 0, 0.3153, 0.301], ["Te", "4a", 0, 0.3581, 0.692], ["Te", "4a", 0, 0.4946, 0.4012]], "relaxed_in": "r²SCAN+rVV10", "starting_structure": "a calculated one from the Alexandria database"}, "ground_state": {"method": "r²SCAN+rVV10", "program": "dft", "energy_above_hull_meV_per_atom": 40, "magnetic_order": "none"}, "notes_on_the_results": {"notes": ["Two bands meet at the valence top, to within 5 meV.", "With spin–orbit coupling the conduction bottom is at a point near k = (0.39, 0.11, 0), so the electrons' masses may differ from these."]}, "run_times": {"this_property": ["r²SCAN+rVV10 single point with band energies, 6 runs (18 atoms, 20 k-points): from 16 s (bands at 26 k-points) to 2.2 min (bands at 320 k-points) on 16 vCPUs (AMD EPYC), summing to 9.3 min.", "r²SCAN+rVV10 single point with band energies (18 atoms, 20 k-points, bands at 2 k-points): 22 s on 4 vCPUs (AMD EPYC).", "BoltzTraP2, band interpolation and Boltzmann transport (18 atoms, 9 bands, 632 irreducible k-points): 13 s on 4 vCPUs (AMD EPYC).", "Together these used 2.5 vCPU-hours."]}}